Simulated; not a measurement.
{"material": "amorphous Ge₃₂Se₄₄S₂₄", "nominal_atomic_percent": {"Ge": 32.0, "S": 24.0, "Se": 44.0}, "how_its_cells_were_made": "A learned potential (a NEP) cooled 6 melts of about 100 atoms (starting temperature 1200 K) at 0.7 K/ps, under 0.3 GPa, and another, PET-MAD, annealed them. VASP, in r²SCAN+rVV10 without spin, then relaxed each glass's atoms and volume at 0 K. The melts were cooled under a load, which was chosen to bring six trial glasses near their measured densities. So fast a quench leaves more disorder than a real glass has, and the composition may really crystallise or unmix.", "cell": "Number 1 of 6. One cell's values scatter about the glass's.", "atoms_in_the_cell": {"Ge": 32, "S": 24, "Se": 44}, "structure": {"method": "A learned potential's quench, last relaxed in r²SCAN+rVV10 by our DFT code.", "cubic_cell_side_angstrom": 14.415, "positions_angstrom": {"Ge": [[7.86, 8.39, 1.36], [10.07, 1.78, 10.43], [4.75, 5.02, 9.44], [13.45, 3.34, 7.21], [10.33, 4.29, 11.88], [1.84, 9.38, 4.54], [4.32, 11.8, 11.09], [14.04, 11.74, 5.72], [9.98, 10.94, 0.75], [2.09, 14.22, 4.11], [5.39, 14.18, 6.01], [13.47, 6.03, 11.93], [9.04, 1.63, 13.76], [8.12, 1.78, 4.56], [4.52, 9.73, 2.1], [10.75, 2.26, 7.05], [4.9, 2.48, 8.07], [7.19, 7.5, 9.03], [2.03, 7.27, 2.54], [1.34, 5.61, 13.86], [2.92, 1.85, 1.97], [5.35, 9.77, 9.38], [1.91, 4.13, 7.71], [11.18, 9.55, 6.62], [4.1, 3.34, 14.07], [13.38, 11.76, 9.27], [6.64, 11.13, 13.9], [12.48, 12.43, 14.22], [8.77, 7.15, 6.02], [8.3, 5.51, 3.48], [0.7, 12.13, 11.83], [13.36, 8.22, 8.91]], "S": [[3.73, 7.83, 1.2], [7.77, 6.17, 1.4], [8.73, 2.89, 6.37], [0.98, 10.11, 6.44], [4.06, 9.58, 11.25], [8.09, 12.15, 0.86], [11.3, 10.65, 8.81], [9.98, 8.95, 1.73], [0.37, 7.48, 13.07], [0.33, 4.9, 6.29], [6.52, 12.32, 5.49], [9.01, 9.39, 6.08], [8.92, 3.69, 10.21], [4.03, 2.98, 10.11], [9.15, 3.87, 13.71], [4.67, 11.8, 8.85], [12.52, 1.87, 5.74], [10.17, 6.18, 4.55], [2.84, 5.93, 8.68], [11.53, 4.09, 8.04], [8.93, 6.42, 8.14], [9.12, 0.41, 11.88], [5.89, 1.42, 4.58], [2.23, 2.09, 14.27]], "Se": [[6.36, 4.29, 7.89], [10.48, 0.43, 8.56], [12.02, 2.7, 11.42], [0.31, 11.66, 14.12], [6.75, 6.41, 5.02], [11.12, 6.51, 12.29], [3.58, 10.87, 3.96], [0.54, 2.55, 8.86], [5.95, 0.41, 8.22], [4.63, 3.49, 1.95], [11.84, 11.14, 5.06], [13.85, 5.96, 9.64], [14.3, 4.02, 12.9], [13.94, 13.23, 7.53], [1.27, 2.0, 3.65], [0.19, 12.82, 3.72], [10.73, 1.0, 0.93], [12.53, 0.39, 14.01], [7.66, 9.6, 10.01], [5.4, 8.22, 7.59], [4.45, 11.31, 0.33], [7.3, 8.87, 13.52], [9.34, 14.22, 4.11], [8.36, 3.24, 2.72], [3.57, 5.42, 13.04], [11.26, 8.86, 10.16], [2.73, 7.19, 4.81], [6.48, 12.44, 11.92], [3.59, 14.01, 2.31], [3.06, 13.67, 6.2], [5.74, 2.11, 12.81], [6.04, 6.41, 10.85], [0.42, 9.02, 2.69], [6.87, 1.04, 0.16], [11.66, 12.03, 1.98], [10.94, 11.09, 13.0], [12.29, 7.54, 6.73], [1.07, 5.27, 1.78], [6.66, 9.51, 3.04], [13.23, 13.39, 11.0], [0.53, 10.28, 10.23], [3.36, 2.91, 6.32], [8.51, 13.1, 6.02], [2.75, 13.39, 11.82]]}}, "density": {"method": "The volume that VASP's r²SCAN+rVV10 gave after the learned potential's quench.", "known_error": "It was about 4% under the measured density in 32 chalcogenide glasses and films.", "g_per_cm3": 3.64}, "thermal_conductivity": {"method": "Calculated by the harmonic theory of Allen and Feldman, in r²SCAN+rVV10 without spin, by our plane-wave PAW DFT code. That relaxed the cell's atoms again at its volume, to 0.003 eV/Å, and found its force constants by perturbation theory, at 300 eV and Γ. They were interpolated to 4×4×4 wavevectors, with the long-ranged forces of the Born charges. A mode's diffusivity sums its couplings to the others by the heat flux, and we gave that sum's delta function a Gaussian's standard deviation of 0.5 meV, which is four spacings of the lower half of the modes. The modes have Bose–Einstein statistics, and the structure is frozen at every temperature. Anharmonicity, the long free paths of sound waves, any electrons' heat and a film's interfaces are left out.", "known_error": "It usually reads low, and it failed its check on changes. For about 35 chalcogenide glasses and films at room temperature, it gave a median of about 0.75 of the measured value, and 0.6 to 1.15 for eight in ten. Most bulk selenides read about 0.7, as did Ge₂Sb₂Te₅, the best-measured film, while one laboratory's films and two Te-rich glasses mostly read high. It followed the changes among bulk Ge–Ga–Se glasses, but among like tellurides it did worse than assuming none. Other temperatures are unchecked, and many such glasses soften or crystallise below 600 K.", "at_300_k_w_per_m_k": 0.15, "along_x_y_and_z_at_300_k_w_per_m_k": [0.183, 0.126, 0.141], "by_temperature_w_per_m_k": {"100 K": 0.129, "150 K": 0.14, "200 K": 0.145, "250 K": 0.148, "300 K": 0.15, "400 K": 0.151, "500 K": 0.152, "600 K": 0.153}}, "dielectric_response": {"method": "Perturbation theory in r²SCAN+rVV10 by our DFT code, on one shifted k-point, with the ions' part from the harmonic modes at Γ. One soft mode can dominate that part in a cell.", "known_error": "These weren't checked against measurements, and defect levels in a quenched cell's gap can inflate them. In 99 chalcogenide cells the electronic constant was a median 6% above that of a method in VASP, and the static one 9%.", "electronic_dielectric_constant": 5.33, "static_dielectric_constant": 7.09, "mean_born_charges_e": {"Ge": 2.35, "S": -1.33, "Se": -0.99}}, "run_times": ["r²SCAN+rVV10 relaxation, perturbation theory with a field and Allen–Feldman sums in our DFT code (100 atoms): 969 s on 16 vCPUs (AMD EPYC)."]}